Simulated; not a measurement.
{"formula": "CoAs3", "space_group": "Im-3", "property": "relaxed structure and ground state", "method": {"name": "AM05", "program": "VASP 6.6.1", "in_general": "The crystal is relaxed with density functional theory in VASP, a plane-wave PAW code, using AM05, a GGA functional, with spin. DFT starts from a learned potential's guess (PET-MAD or PET-OMat) where that lies near the starting structure, and from the starting structure too where the guess goes far. A few collinear magnetic orders are tried wherever a moment survives, and the relaxation keeps the starting symmetry unless such an order lowers it. All this is at 0 K, for perfectly ordered crystals, without zero-point energy, spin–orbit coupling, a Hubbard U or long-range dispersion forces. VASP gives the energies, forces and stresses, and our own optimiser moves the atoms and the cell, with the stress corrected for the finite cutoff."}, "structure": {"cell": {"a": 8.139}, "sites": [["Co", "8c", 0.25, 0.25, 0.25], ["As", "24g", 0, 0.1524, 0.3412]], "relaxed_in": "AM05", "starting_structure": "a measured one from the Crystallography Open Database", "before_relaxation": {"space_group": "Im-3", "cell": {"a": 8.195}, "sites": [["Co", "8c", 0.25, 0.25, 0.25], ["As", "24g", 0, 0.1503, 0.3431]]}}, "values": {"volume_Å3_per_atom": 16.85, "density_g_per_cm3": 6.99, "formation_energy_eV_per_atom": -0.356, "band_gap_eV": 0.0, "magnetic_order": "none"}, "measured": ["Measured at an unlisted temperature: a = 8.195 Å (Mandel and Donohue, Acta Crystallographica B 27, 2288, 1971; COD 2106188). The relaxed volume is 2.0% smaller. In the measured cell, the relaxed fractional coordinates put every atom within 0.03 Å of its measured place."], "notes_on_the_results": {"notes": ["Relaxed CoAs₃: space group Im-3, 16 atoms in the primitive cell, 16.85 Å³ per atom, 6.99 g/cm³", "Neighbours: Co has 6 As at 2.31 Å [CoAs₆ octahedron, angles 85 to 95°]. As has 2 Co at 2.31 Å and 2 As at 2.48 and 2.59 Å.", "Formation energy: −0.356 eV per atom, from ferromagnetic hcp Co (space group P6_3/mmc) and grey As (space group R-3m).", "Magnetism: no moments. No lower state came from starting with parallel spins.", "Band gap (AM05): none, or under 0.05 eV, as the valence and conduction bands touch or nearly do. The density of states at the Fermi level, averaged over about 0.1 eV, is under 0.02 per eV per atom."]}, "run_times": {"this_calculation": ["VASP, AM05 single point, 4 runs (16 atoms): from 42 s (3×3×3 k-mesh, spin-polarised, light settings) to 2.1 min (5×5×5 k-mesh, spin-polarised, light settings) on 32 vCPUs (AMD EPYC), summing to 5.0 min.", "The learned potential PET-OMat, finite-difference Hessian to precondition DFT's relaxation (16 atoms): 9 s on 4 vCPUs (Intel Xeon).", "VASP, AM05 relaxation (16 atoms, 5×5×5 k-mesh, 8 steps): 13 min on 32 vCPUs (AMD EPYC).", "VASP, AM05 single point with band energies (16 atoms, 6×6×6 k-mesh, bands at 132 k-points): 9.0 min on 32 vCPUs (AMD EPYC).", "Together these used 15 vCPU-hours."]}}